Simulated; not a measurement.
{"formula": "VAu2", "space_group": "Immm", "property": "surface energy and work function", "of": {"face": "(0 0 1)", "termination": "Au, with V at 1.40 Å beneath it as cut"}, "method": {"name": "r²SCAN on a slab", "program": "dft", "known_error": "In our r²SCAN tests on four faces of Fe and Ni, work functions were 0.25 to 1.0 eV too low, and Fe's mean surface energy matched measurement; other magnets' are untested."}, "notes": ["The slab was started in the crystal's magnetic order, and no other was tried at the face.", "The surface stress is rough: in our test on one face of a metal, it went from 0.8 to 1.9 N/m with the mesh and the thickness.", "The moments are sizes, for each element's outermost atoms, however deep those lie. Each is within a sphere whose radius is about 0.4 of its atom's shortest bond, so a change in that bond at the face changes the value by that alone.", "The cut breaks 34.3 Au–Au (2.84 to 2.85 Å) and 17.1 V–Au (2.89 Å) bonds per nm², for the two new faces together.", "The slab is bare and stoichiometric. A learned potential (PET-OMat) chose its cut and starting positions, from which r²SCAN relaxed it. A reconstruction may have been missed, and no other thickness was tried.", "The values leave out spin–orbit coupling.", "The remaining notes are on the crystal's structure and ground state.", "A measured crystal that otherwise matches it is reported with a distortion to a lower symmetry, which the calculated one lacks.", "r²SCAN can give a metal moments that are too large, or that the real one lacks, and can choose the wrong order.", "r²SCAN's large moments on V made several metals' volumes over 5% too large in our tests."], "caution": "The crystal's structure or ground state is in some doubt; see the notes after the results.", "structure": {"cell": {"a": 3.265, "b": 3.576, "c": 8.574}, "sites": [["V", "2a", 0, 0, 0], ["Au", "4i", 0, 0, 0.3368]], "relaxed_in": "r²SCAN", "starting_structure": "a measured one from the Crystallography Open Database", "slab": {"atoms": 36, "thickness_A": 12.9, "surface_cell": {"a": 6.53, "b": 7.15, "gamma": 90.0}}}, "values": {"surface_energy_J_per_m2": 1.59, "work_function_eV": 4.82, "tensile_surface_stress_averaged_over_directions_N_per_m": 2.7, "outer_atoms_move_out_from_slab_middle_A": {"Au": 0.05}, "moment_within_spheres_of_topmost_atoms_μB": {"V": 2.42}, "their_moment_within_spheres_in_the_crystal_μB": {"V": 2.21}}, "ground_state": {"method": "r²SCAN", "program": "dft", "energy_above_hull_meV_per_atom": 0, "magnetic_order": "antiferromagnetic"}, "notes_on_the_results": {"notes": ["The remaining notes are on the crystal's structure and ground state.", "The crystal's relaxation began in space group Cmcm with 6 atoms in the primitive cell, and ended within 0.03 Å of the higher symmetry of space group Immm.", "Learned potentials relaxed some other structures of this formula and put them higher, and DFT didn't calculate them, so one may still be lower."]}, "run_times": {"this_property": ["The learned potential PET-OMat, first guess at the structure, which DFT may not use (12 atoms): 9 s on 4 vCPUs (AMD EPYC).", "The learned potential PET-OMat, screening and relaxations of candidate slabs, 3 runs (at most 96 atoms): from 35 s (1 face) to 2.1 min (12 faces) on 16 vCPUs, summing to 3.9 min.", "r²SCAN relaxation in a fixed cell, 4 runs (spin-polarised, cell with vacuum): from 13 min (24 atoms, 48 k-points, 4 steps) to 33 min (24 atoms, 48 k-points, 6 steps) on 16 vCPUs, summing to 84 min.", "r²SCAN single point, 7 runs (spin-polarised): from 2.2 min (12 atoms, 1,152 k-points) to 20 min (36 atoms, 77 k-points, cell with vacuum) on 16 vCPUs, summing to 63 min.", "Together these used 40 vCPU-hours.", "These runs were for 4 cuts of its faces together."]}}